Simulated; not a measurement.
{"formula": "SrMgAgAu2", "space_group": "I-4m2", "property": "plasma frequency and Fermi velocity", "method": {"name": "r²SCAN", "program": "The DFT code and BoltzTraP2 26.3.1", "known_error": "In our tests on 28 metals, its plasma frequencies missed the measured ones by 13% in the median and were mostly too high, most of all in the magnets Fe and FeSn, at 1.7 and 2.6 times the measured."}, "notes": ["BoltzTraP2 interpolated the bands from 525 irreducible k-points. The sums over the Fermi surface are at 300 K, without spin–orbit coupling. The plasma frequency is Drude's, unscreened. All electrons are taken to have one mean free path λ, which isn't calculated. Correlations that make electrons heavier are left out."], "values": {"plasma_frequency_eV": 5.31, "rms_fermi_velocity_1e5_m_per_s": 8.25, "resistivity_times_mean_free_path_1e-16_ohm_m2": 15.6, "lowest_plasma_frequency_eV": 4.99, "highest_plasma_frequency_eV": 5.89, "resistivity_times_mean_free_path_along_best_axis_1e-16_ohm_m2": 13.8, "resistivity_times_mean_free_path_along_worst_axis_1e-16_ohm_m2": 16.7}, "structure": {"cell": {"a": 4.197, "c": 13.032}, "sites": [["Sr", "2a", 0, 0, 0], ["Mg", "2c", 0, 0.5, 0.25], ["Ag", "2d", 0, 0.5, 0.75], ["Au", "4e", 0, 0, 0.3931]], "relaxed_in": "r²SCAN", "starting_structure": "a calculated one from the Alexandria database"}, "ground_state": {"method": "r²SCAN", "program": "dft", "energy_above_hull_meV_per_atom": 25, "magnetic_order": "none"}, "notes_on_the_results": {"notes": ["The plasma frequency is 4.99 eV in the ab plane and 5.89 along c, with a root mean square of 5.31. On their own k-mesh, these sums have 0.36 states per eV and atom at the Fermi level.", "The resistivity times λ is 16.7 × 10⁻¹⁶ Ω m² in the ab plane and 13.8 along c, with a harmonic mean of 15.6."]}, "run_times": {"this_property": ["r²SCAN single point with band energies, 4 runs (5 atoms, 400 k-points): from 18 s (bands at 87 k-points) to 44 s (bands at 320 k-points) on 4 vCPUs (AMD EPYC), summing to 2.1 min.", "r²SCAN single point with band energies (5 atoms, 400 k-points, bands at 525 k-points): 13 s on 16 vCPUs (AMD EPYC).", "BoltzTraP2, band interpolation and Boltzmann transport, 3 runs (5 atoms, 5 bands): from 10 s (87 irreducible k-points) to 15 s (525 irreducible k-points) on 4 vCPUs, summing to 36 s.", "Together these used 14 vCPU-minutes."]}}